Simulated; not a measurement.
{"series": "Core levels after adsorption of AlMe2(OiPr) on α-Al₂O₃(0001)", "what_changes": "how the surface is ended", "about": "These values are gathered from the members' own records, and the series may have further members that aren't given here. A pair of members is compared in the methods that have both. The methods disagree on it if two put it in opposite orders, each by more than any stated margin, and it's otherwise too close to tell if one is within that margin. Signs are counted likewise. A percentage is null where the mean size is within the margin. Agreement between methods doesn't show that they're right.", "quantities": [{"quantity": "Al 2p3/2 binding energy from the clean face's vacuum level, in eV", "methods_and_checks": ["Plane-wave PAW DFT in VASP 6.6.1, as the difference of total energies with and without a core hole, corrected on a surface for the hole's periodic images. Each functional takes the same structure, which r²SCAN+rVV10 in our DFT code relaxed, mostly from a learned potential's proposal. Each element's binding energies are tied to one measured line, so the functionals' agreement on their size shows little, and it's their changes between members that test them. The runs have a frozen core, and on our test molecules r²SCAN's 2p shifts of Al, Si, P and S were on average 6 to 7% larger than all-electron PySCF's, by up to 0.6 eV, and some metals' were off by as large a share or more. A small shift whose initial- and final-state parts nearly cancel can be off by a larger one. A member with unlike atoms of an element gives the sort that its note names. Unless the quantity names an element, that atom can be of another element from one member to the next, as the one that binds comes first. Outside metals each face has its own zero, its vacuum level, so a change of binding energy between faces includes that of their potentials, and spectra wouldn't show it as it stands. Members can differ in their site and coverage, and their own records have the known errors."], "members": [{"member": "bare α-Al₂O₃(0001)", "note": "2p3/2 of Al in AlMe2(OiPr), bonded to O and 2 C, and to 3 O of the surface; its sort is unchecked against measurements", "r²SCAN": 79.93, "HSE06": 79.87, "PBEsol": 79.67}, {"member": "hydroxylated α-Al₂O₃(0001), with 15.3 bridging OH per nm²", "note": "2p3/2 of Al in AlMe2(OiPr), bonded to O and 2 C, and to O of the surface; its sort is unchecked against measurements", "r²SCAN": 77.22, "HSE06": 77.14, "PBEsol": 77.13}], "agreement": {"margin": 0.1, "all methods": {"on_each_member's_sign": {"agree": 2, "disagree": 0}, "on_each_pair's_order": {"agree": 1, "disagree": 0}}, "HSE06 against r²SCAN": {"on_each_member's_sign": {"agree": 2, "disagree": 0}, "on_each_pair's_order": {"agree": 1, "disagree": 0}, "mean_difference": -0.07, "mean_absolute_difference_as_percent_of_the_mean_size": 0.1, "mean_absolute_difference_in_changes_between_members_as_percent_of_their_mean_size": 0.7}, "PBEsol against r²SCAN": {"on_each_member's_sign": {"agree": 2, "disagree": 0}, "on_each_pair's_order": {"agree": 1, "disagree": 0}, "mean_difference": -0.175, "mean_absolute_difference_as_percent_of_the_mean_size": 0.2, "mean_absolute_difference_in_changes_between_members_as_percent_of_their_mean_size": 6.3}}}, {"quantity": "shift from free AlMe2(OiPr)'s Al bonded to O and 2 C, in eV", "methods_and_checks": ["Plane-wave PAW DFT in VASP 6.6.1, as the difference of total energies with and without a core hole, corrected on a surface for the hole's periodic images. Each functional takes the same structure, which r²SCAN+rVV10 in our DFT code relaxed, mostly from a learned potential's proposal. Each element's binding energies are tied to one measured line, so the functionals' agreement on their size shows little, and it's their changes between members that test them. The runs have a frozen core, and on our test molecules r²SCAN's 2p shifts of Al, Si, P and S were on average 6 to 7% larger than all-electron PySCF's, by up to 0.6 eV, and some metals' were off by as large a share or more. A small shift whose initial- and final-state parts nearly cancel can be off by a larger one. A member with unlike atoms of an element gives the sort that its note names. Unless the quantity names an element, that atom can be of another element from one member to the next, as the one that binds comes first. Outside metals each face has its own zero, its vacuum level, so a change of binding energy between faces includes that of their potentials, and spectra wouldn't show it as it stands. Members can differ in their site and coverage, and their own records have the known errors."], "members": [{"member": "bare α-Al₂O₃(0001)", "note": "2p3/2 of Al in AlMe2(OiPr), bonded to O and 2 C, and to 3 O of the surface; counted from free AlMe2(OiPr)'s Al bonded to O and 2 C; its sort is unchecked against measurements", "r²SCAN": 0.49, "HSE06": 0.44, "PBEsol": 0.3}, {"member": "hydroxylated α-Al₂O₃(0001), with 15.3 bridging OH per nm²", "note": "2p3/2 of Al in AlMe2(OiPr), bonded to O and 2 C, and to O of the surface; counted from free AlMe2(OiPr)'s Al bonded to O and 2 C; its sort is unchecked against measurements", "r²SCAN": -2.22, "HSE06": -2.29, "PBEsol": -2.24}], "agreement": {"margin": 0.1, "all methods": {"on_each_member's_sign": {"agree": 2, "disagree": 0}, "on_each_pair's_order": {"agree": 1, "disagree": 0}}, "HSE06 against r²SCAN": {"on_each_member's_sign": {"agree": 2, "disagree": 0}, "on_each_pair's_order": {"agree": 1, "disagree": 0}, "mean_difference": -0.06, "mean_absolute_difference_as_percent_of_the_mean_size": 4.4, "mean_absolute_difference_in_changes_between_members_as_percent_of_their_mean_size": 0.7}, "PBEsol against r²SCAN": {"on_each_member's_sign": {"agree": 2, "disagree": 0}, "on_each_pair's_order": {"agree": 1, "disagree": 0}, "mean_difference": -0.105, "mean_absolute_difference_as_percent_of_the_mean_size": 7.7, "mean_absolute_difference_in_changes_between_members_as_percent_of_their_mean_size": 6.3}}}, {"quantity": "O 1s binding energy from the clean face's vacuum level, in eV", "methods_and_checks": ["Plane-wave PAW DFT in VASP 6.6.1, as the difference of total energies with and without a core hole, corrected on a surface for the hole's periodic images. Each functional takes the same structure, which r²SCAN+rVV10 in our DFT code relaxed, mostly from a learned potential's proposal. Each element's binding energies are tied to one measured line, so the functionals' agreement on their size shows little, and it's their changes between members that test them. The runs have a frozen core, and on our test molecules r²SCAN's 2p shifts of Al, Si, P and S were on average 6 to 7% larger than all-electron PySCF's, by up to 0.6 eV, and some metals' were off by as large a share or more. A small shift whose initial- and final-state parts nearly cancel can be off by a larger one. A member with unlike atoms of an element gives the sort that its note names. Unless the quantity names an element, that atom can be of another element from one member to the next, as the one that binds comes first. Outside metals each face has its own zero, its vacuum level, so a change of binding energy between faces includes that of their potentials, and spectra wouldn't show it as it stands. Members can differ in their site and coverage, and their own records have the known errors."], "members": [{"member": "bare α-Al₂O₃(0001)", "note": "1s of O in AlMe2(OiPr), bonded to C and Al, and to Al of the surface; its sort is unchecked against measurements", "r²SCAN": 537.42, "HSE06": 537.38, "PBEsol": 537.52}, {"member": "hydroxylated α-Al₂O₃(0001), with 15.3 bridging OH per nm²", "note": "1s of O in AlMe2(OiPr), bonded to C and Al; its sort is unchecked against measurements", "r²SCAN": 535.26, "HSE06": 535.17, "PBEsol": 535.41}], "agreement": {"margin": 0.1, "all methods": {"on_each_member's_sign": {"agree": 2, "disagree": 0}, "on_each_pair's_order": {"agree": 1, "disagree": 0}}, "HSE06 against r²SCAN": {"on_each_member's_sign": {"agree": 2, "disagree": 0}, "on_each_pair's_order": {"agree": 1, "disagree": 0}, "mean_difference": -0.065, "mean_absolute_difference_as_percent_of_the_mean_size": 0.0, "mean_absolute_difference_in_changes_between_members_as_percent_of_their_mean_size": 2.3}, "PBEsol against r²SCAN": {"on_each_member's_sign": {"agree": 2, "disagree": 0}, "on_each_pair's_order": {"agree": 1, "disagree": 0}, "mean_difference": 0.125, "mean_absolute_difference_as_percent_of_the_mean_size": 0.0, "mean_absolute_difference_in_changes_between_members_as_percent_of_their_mean_size": 2.3}}}, {"quantity": "shift from free AlMe2(OiPr)'s O bonded to C and Al, in eV", "methods_and_checks": ["Plane-wave PAW DFT in VASP 6.6.1, as the difference of total energies with and without a core hole, corrected on a surface for the hole's periodic images. Each functional takes the same structure, which r²SCAN+rVV10 in our DFT code relaxed, mostly from a learned potential's proposal. Each element's binding energies are tied to one measured line, so the functionals' agreement on their size shows little, and it's their changes between members that test them. The runs have a frozen core, and on our test molecules r²SCAN's 2p shifts of Al, Si, P and S were on average 6 to 7% larger than all-electron PySCF's, by up to 0.6 eV, and some metals' were off by as large a share or more. A small shift whose initial- and final-state parts nearly cancel can be off by a larger one. A member with unlike atoms of an element gives the sort that its note names. Unless the quantity names an element, that atom can be of another element from one member to the next, as the one that binds comes first. Outside metals each face has its own zero, its vacuum level, so a change of binding energy between faces includes that of their potentials, and spectra wouldn't show it as it stands. Members can differ in their site and coverage, and their own records have the known errors."], "members": [{"member": "bare α-Al₂O₃(0001)", "note": "1s of O in AlMe2(OiPr), bonded to C and Al, and to Al of the surface; counted from free AlMe2(OiPr)'s O bonded to C and Al; its sort is unchecked against measurements", "r²SCAN": 0.62, "HSE06": 0.63, "PBEsol": 0.6}, {"member": "hydroxylated α-Al₂O₃(0001), with 15.3 bridging OH per nm²", "note": "1s of O in AlMe2(OiPr), bonded to C and Al; counted from free AlMe2(OiPr)'s O bonded to C and Al; its sort is unchecked against measurements", "r²SCAN": -1.54, "HSE06": -1.57, "PBEsol": -1.51}], "agreement": {"margin": 0.1, "all methods": {"on_each_member's_sign": {"agree": 2, "disagree": 0}, "on_each_pair's_order": {"agree": 1, "disagree": 0}}, "HSE06 against r²SCAN": {"on_each_member's_sign": {"agree": 2, "disagree": 0}, "on_each_pair's_order": {"agree": 1, "disagree": 0}, "mean_difference": -0.01, "mean_absolute_difference_as_percent_of_the_mean_size": 1.9, "mean_absolute_difference_in_changes_between_members_as_percent_of_their_mean_size": 1.9}, "PBEsol against r²SCAN": {"on_each_member's_sign": {"agree": 2, "disagree": 0}, "on_each_pair's_order": {"agree": 1, "disagree": 0}, "mean_difference": 0.005, "mean_absolute_difference_as_percent_of_the_mean_size": 2.3, "mean_absolute_difference_in_changes_between_members_as_percent_of_their_mean_size": 2.3}}}, {"quantity": "C 1s binding energy from the clean face's vacuum level, in eV", "methods_and_checks": ["Plane-wave PAW DFT in VASP 6.6.1, as the difference of total energies with and without a core hole, corrected on a surface for the hole's periodic images. Each functional takes the same structure, which r²SCAN+rVV10 in our DFT code relaxed, mostly from a learned potential's proposal. Each element's binding energies are tied to one measured line, so the functionals' agreement on their size shows little, and it's their changes between members that test them. The runs have a frozen core, and on our test molecules r²SCAN's 2p shifts of Al, Si, P and S were on average 6 to 7% larger than all-electron PySCF's, by up to 0.6 eV, and some metals' were off by as large a share or more. A small shift whose initial- and final-state parts nearly cancel can be off by a larger one. A member with unlike atoms of an element gives the sort that its note names. Unless the quantity names an element, that atom can be of another element from one member to the next, as the one that binds comes first. Outside metals each face has its own zero, its vacuum level, so a change of binding energy between faces includes that of their potentials, and spectra wouldn't show it as it stands. Members can differ in their site and coverage, and their own records have the known errors."], "members": [{"member": "bare α-Al₂O₃(0001)", "note": "1s of C in AlMe2(OiPr), bonded to 3 H and Al, and to Al of the surface; its sort is unchecked against measurements", "r²SCAN": 289.51, "HSE06": 289.53, "PBEsol": 289.59}, {"member": "hydroxylated α-Al₂O₃(0001), with 15.3 bridging OH per nm²", "note": "1s of C in AlMe2(OiPr), bonded to 3 H and Al; its sort is unchecked against measurements", "r²SCAN": 287.44, "HSE06": 287.44, "PBEsol": 287.54}], "agreement": {"margin": 0.1, "all methods": {"on_each_member's_sign": {"agree": 2, "disagree": 0}, "on_each_pair's_order": {"agree": 1, "disagree": 0}}, "HSE06 against r²SCAN": {"on_each_member's_sign": {"agree": 2, "disagree": 0}, "on_each_pair's_order": {"agree": 1, "disagree": 0}, "mean_difference": 0.01, "mean_absolute_difference_as_percent_of_the_mean_size": 0.0, "mean_absolute_difference_in_changes_between_members_as_percent_of_their_mean_size": 1.0}, "PBEsol against r²SCAN": {"on_each_member's_sign": {"agree": 2, "disagree": 0}, "on_each_pair's_order": {"agree": 1, "disagree": 0}, "mean_difference": 0.09, "mean_absolute_difference_as_percent_of_the_mean_size": 0.0, "mean_absolute_difference_in_changes_between_members_as_percent_of_their_mean_size": 1.0}}}, {"quantity": "shift from free AlMe2(OiPr)'s C bonded to 3 H and Al, in eV", "methods_and_checks": ["Plane-wave PAW DFT in VASP 6.6.1, as the difference of total energies with and without a core hole, corrected on a surface for the hole's periodic images. Each functional takes the same structure, which r²SCAN+rVV10 in our DFT code relaxed, mostly from a learned potential's proposal. Each element's binding energies are tied to one measured line, so the functionals' agreement on their size shows little, and it's their changes between members that test them. The runs have a frozen core, and on our test molecules r²SCAN's 2p shifts of Al, Si, P and S were on average 6 to 7% larger than all-electron PySCF's, by up to 0.6 eV, and some metals' were off by as large a share or more. A small shift whose initial- and final-state parts nearly cancel can be off by a larger one. A member with unlike atoms of an element gives the sort that its note names. Unless the quantity names an element, that atom can be of another element from one member to the next, as the one that binds comes first. Outside metals each face has its own zero, its vacuum level, so a change of binding energy between faces includes that of their potentials, and spectra wouldn't show it as it stands. Members can differ in their site and coverage, and their own records have the known errors."], "members": [{"member": "bare α-Al₂O₃(0001)", "note": "1s of C in AlMe2(OiPr), bonded to 3 H and Al, and to Al of the surface; counted from free AlMe2(OiPr)'s C bonded to 3 H and Al; its sort is unchecked against measurements", "r²SCAN": -0.07, "HSE06": -0.09, "PBEsol": -0.08}, {"member": "hydroxylated α-Al₂O₃(0001), with 15.3 bridging OH per nm²", "note": "1s of C in AlMe2(OiPr), bonded to 3 H and Al; counted from free AlMe2(OiPr)'s C bonded to 3 H and Al; its sort is unchecked against measurements", "r²SCAN": -2.14, "HSE06": -2.18, "PBEsol": -2.14}], "agreement": {"margin": 0.1, "all methods": {"on_each_member's_sign": {"agree": 1, "disagree": 0, "too_close_to_tell": 1}, "on_each_pair's_order": {"agree": 1, "disagree": 0}}, "HSE06 against r²SCAN": {"on_each_member's_sign": {"agree": 1, "disagree": 0, "too_close_to_tell": 1}, "on_each_pair's_order": {"agree": 1, "disagree": 0}, "mean_difference": -0.03, "mean_absolute_difference_as_percent_of_the_mean_size": 2.7, "mean_absolute_difference_in_changes_between_members_as_percent_of_their_mean_size": 1.0}, "PBEsol against r²SCAN": {"on_each_member's_sign": {"agree": 1, "disagree": 0, "too_close_to_tell": 1}, "on_each_pair's_order": {"agree": 1, "disagree": 0}, "mean_difference": -0.005, "mean_absolute_difference_as_percent_of_the_mean_size": 0.5, "mean_absolute_difference_in_changes_between_members_as_percent_of_their_mean_size": 0.5}}}, {"quantity": "shift from free AlMe2(OiPr)'s C bonded to H, O and 2 C, in eV", "methods_and_checks": ["Plane-wave PAW DFT in VASP 6.6.1, as the difference of total energies with and without a core hole, corrected on a surface for the hole's periodic images. Each functional takes the same structure, which r²SCAN+rVV10 in our DFT code relaxed, mostly from a learned potential's proposal. Each element's binding energies are tied to one measured line, so the functionals' agreement on their size shows little, and it's their changes between members that test them. The runs have a frozen core, and on our test molecules r²SCAN's 2p shifts of Al, Si, P and S were on average 6 to 7% larger than all-electron PySCF's, by up to 0.6 eV, and some metals' were off by as large a share or more. A small shift whose initial- and final-state parts nearly cancel can be off by a larger one. A member with unlike atoms of an element gives the sort that its note names. Unless the quantity names an element, that atom can be of another element from one member to the next, as the one that binds comes first. Outside metals each face has its own zero, its vacuum level, so a change of binding energy between faces includes that of their potentials, and spectra wouldn't show it as it stands. Members can differ in their site and coverage, and their own records have the known errors."], "members": [{"member": "bare α-Al₂O₃(0001)", "note": "1s of C in AlMe2(OiPr), bonded to H, O and 2 C; counted from free AlMe2(OiPr)'s C bonded to H, O and 2 C; its sort is unchecked against measurements", "r²SCAN": 0.14, "HSE06": 0.15, "PBEsol": 0.12}, {"member": "hydroxylated α-Al₂O₃(0001), with 15.3 bridging OH per nm²", "note": "1s of C in AlMe2(OiPr), bonded to H, O and 2 C; counted from free AlMe2(OiPr)'s C bonded to H, O and 2 C; its sort is unchecked against measurements", "r²SCAN": -1.37, "HSE06": -1.4, "PBEsol": -1.37}], "agreement": {"margin": 0.1, "all methods": {"on_each_member's_sign": {"agree": 2, "disagree": 0}, "on_each_pair's_order": {"agree": 1, "disagree": 0}}, "HSE06 against r²SCAN": {"on_each_member's_sign": {"agree": 2, "disagree": 0}, "on_each_pair's_order": {"agree": 1, "disagree": 0}, "mean_difference": -0.01, "mean_absolute_difference_as_percent_of_the_mean_size": 2.6, "mean_absolute_difference_in_changes_between_members_as_percent_of_their_mean_size": 2.6}, "PBEsol against r²SCAN": {"on_each_member's_sign": {"agree": 2, "disagree": 0}, "on_each_pair's_order": {"agree": 1, "disagree": 0}, "mean_difference": -0.01, "mean_absolute_difference_as_percent_of_the_mean_size": 1.3, "mean_absolute_difference_in_changes_between_members_as_percent_of_their_mean_size": 1.3}}}, {"quantity": "shift from free AlMe2(OiPr)'s C bonded to 3 H and C, in eV", "methods_and_checks": ["Plane-wave PAW DFT in VASP 6.6.1, as the difference of total energies with and without a core hole, corrected on a surface for the hole's periodic images. Each functional takes the same structure, which r²SCAN+rVV10 in our DFT code relaxed, mostly from a learned potential's proposal. Each element's binding energies are tied to one measured line, so the functionals' agreement on their size shows little, and it's their changes between members that test them. The runs have a frozen core, and on our test molecules r²SCAN's 2p shifts of Al, Si, P and S were on average 6 to 7% larger than all-electron PySCF's, by up to 0.6 eV, and some metals' were off by as large a share or more. A small shift whose initial- and final-state parts nearly cancel can be off by a larger one. A member with unlike atoms of an element gives the sort that its note names. Unless the quantity names an element, that atom can be of another element from one member to the next, as the one that binds comes first. Outside metals each face has its own zero, its vacuum level, so a change of binding energy between faces includes that of their potentials, and spectra wouldn't show it as it stands. Members can differ in their site and coverage, and their own records have the known errors."], "members": [{"member": "bare α-Al₂O₃(0001)", "note": "1s of C in AlMe2(OiPr), bonded to 3 H and C; counted from free AlMe2(OiPr)'s C bonded to 3 H and C; its sort is unchecked against measurements", "r²SCAN": -0.26, "HSE06": -0.26, "PBEsol": -0.3}, {"member": "hydroxylated α-Al₂O₃(0001), with 15.3 bridging OH per nm²", "note": "1s of C in AlMe2(OiPr), bonded to 3 H and C; counted from free AlMe2(OiPr)'s C bonded to 3 H and C; its sort is unchecked against measurements", "r²SCAN": -1.36, "HSE06": -1.38, "PBEsol": -1.37}], "agreement": {"margin": 0.1, "all methods": {"on_each_member's_sign": {"agree": 2, "disagree": 0}, "on_each_pair's_order": {"agree": 1, "disagree": 0}}, "HSE06 against r²SCAN": {"on_each_member's_sign": {"agree": 2, "disagree": 0}, "on_each_pair's_order": {"agree": 1, "disagree": 0}, "mean_difference": -0.01, "mean_absolute_difference_as_percent_of_the_mean_size": 1.2, "mean_absolute_difference_in_changes_between_members_as_percent_of_their_mean_size": 1.8}, "PBEsol against r²SCAN": {"on_each_member's_sign": {"agree": 2, "disagree": 0}, "on_each_pair's_order": {"agree": 1, "disagree": 0}, "mean_difference": -0.025, "mean_absolute_difference_as_percent_of_the_mean_size": 3.1, "mean_absolute_difference_in_changes_between_members_as_percent_of_their_mean_size": 2.7}}}, {"quantity": "shift from the substrate's own line, of a surface atom that the species has changed, in eV", "methods_and_checks": ["Plane-wave PAW DFT in VASP 6.6.1, as the difference of total energies with and without a core hole, corrected on a surface for the hole's periodic images. Each functional takes the same structure, which r²SCAN+rVV10 in our DFT code relaxed, mostly from a learned potential's proposal. Each element's binding energies are tied to one measured line, so the functionals' agreement on their size shows little, and it's their changes between members that test them. The runs have a frozen core, and on our test molecules r²SCAN's 2p shifts of Al, Si, P and S were on average 6 to 7% larger than all-electron PySCF's, by up to 0.6 eV, and some metals' were off by as large a share or more. A small shift whose initial- and final-state parts nearly cancel can be off by a larger one. A member with unlike atoms of an element gives the sort that its note names. Unless the quantity names an element, that atom can be of another element from one member to the next, as the one that binds comes first. Outside metals each face has its own zero, its vacuum level, so a change of binding energy between faces includes that of their potentials, and spectra wouldn't show it as it stands. Members can differ in their site and coverage, and their own records have the known errors."], "members": [{"member": "bare α-Al₂O₃(0001)", "note": "1s of surface O bonded to 3 Al, and to Al of the species; its sort is unchecked against measurements", "r²SCAN": 0.87, "HSE06": 0.89, "PBEsol": 0.84}, {"member": "hydroxylated α-Al₂O₃(0001), with 15.3 bridging OH per nm²", "note": "1s of surface O bonded to H and 2 Al, and to Al of the species; its sort is unchecked against measurements", "r²SCAN": 2.22, "HSE06": 2.22, "PBEsol": 2.07}], "agreement": {"margin": 0.1, "all methods": {"on_each_member's_sign": {"agree": 2, "disagree": 0}, "on_each_pair's_order": {"agree": 1, "disagree": 0}}, "HSE06 against r²SCAN": {"on_each_member's_sign": {"agree": 2, "disagree": 0}, "on_each_pair's_order": {"agree": 1, "disagree": 0}, "mean_difference": 0.01, "mean_absolute_difference_as_percent_of_the_mean_size": 0.6, "mean_absolute_difference_in_changes_between_members_as_percent_of_their_mean_size": 1.5}, "PBEsol against r²SCAN": {"on_each_member's_sign": {"agree": 2, "disagree": 0}, "on_each_pair's_order": {"agree": 1, "disagree": 0}, "mean_difference": -0.09, "mean_absolute_difference_as_percent_of_the_mean_size": 5.8, "mean_absolute_difference_in_changes_between_members_as_percent_of_their_mean_size": 8.9}}}]}